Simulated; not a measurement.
{"formula": "ZnAlAsSe", "space_group": "R3m", "property": "surface energy and band edges", "of": {"face": "(1 0 -1 4)", "terminations": ["half a plane of ZnAl, with AsSe at 1.43 Å beneath it as cut", "half a plane of ZnAl, with AsSe at 1.41 Å beneath it as cut"]}, "method": {"name": "r²SCAN on a slab", "program": "dft"}, "notes": ["The cut leaves half of one plane on each side, and a face that ends in a whole plane can have very different values.", "The cut breaks 4.7 Al–As (2.44 Å), 4.7 Zn–Se (2.49 Å), 1.6 Al–Se (2.44 Å) and 1.6 Zn–As (2.42 Å) bonds per nm², for the two new faces together.", "The slab's two sides differ, so its energy and stress are their means, and any pair of numbers is in the order of the terminations.", "The slab is bare and stoichiometric. A learned potential (PET-OMat) chose its cut.", "The remaining notes are on the crystal's structure and ground state.", "The gap in r²SCAN is typically 20 to 30% too narrow, by our tests."], "caution": "Some of these results are doubtful; see the notes after them.", "values": {"mean_surface_energy_J_per_m2": null, "ionisation_energy_eV": null, "electron_affinity_eV": null}, "structure": {"cell": {"a": 4.011, "c": 19.629}, "sites": [["Zn", "3a", 0, 0, 0], ["Al", "3a", 0, 0, 0.496], ["As", "3a", 0, 0, 0.1234], ["Se", "3a", 0, 0, 0.6205]], "relaxed_in": "r²SCAN", "starting_structure": "a calculated one, made by putting other elements into a structure from the Materials Project or the Crystallography Open Database and relaxing it with the learned potential PET-OMat", "slab": {"atoms": 56, "thickness_A": 19.8, "surface_cell": {"a": 8.02, "b": 8.02, "gamma": 90.0}}}, "ground_state": {"method": "r²SCAN", "program": "dft", "energy_above_hull_meV_per_atom": 1, "magnetic_order": "none"}, "notes_on_the_results": {"notes": ["As cut, the slab has an electric field inside, from a polar cut or from charge that passes between its sides, and it wasn't relaxed. Another termination of this face needn't have one. Such a field tilts a slab's levels, and makes its energy depend on its thickness. So its figures are unreliable, and none is given as a value."], "on_the_method": {"known_error": "None applies, since it gives no value."}}, "run_times": {"this_property": ["The learned potential PET-OMat, first guess at the structure, which DFT may not use (4 atoms): 8 s on 4 vCPUs (AMD EPYC).", "The learned potential PET-OMat, screening and relaxations of candidate slabs, 5 runs (at most 128 atoms): from 31 s (1 face) to 2.1 min (12 faces) on 16 vCPUs, summing to 4.8 min.", "r²SCAN relaxation in a fixed cell, 2 runs (9 k-points, cell with vacuum): 25 s (28 atoms, 4 steps) and 34 s (40 atoms, 5 steps) on 16 vCPUs (AMD EPYC).", "r²SCAN single point, 10 runs: from 4 s (4 atoms, 108 k-points) to 98 s (4 atoms, 2,450 k-points) on 4 vCPUs (AMD EPYC), summing to 4.5 min.", "r²SCAN single point, 10 runs: from 22 s (40 atoms, 9 k-points, cell with vacuum) to 3.9 min (56 atoms, 49 k-points, cell with vacuum) on 16 vCPUs (AMD EPYC), summing to 15 min.", "r²SCAN single point with band energies (40 atoms, 9 k-points, bands at 20 k-points, cell with vacuum): 52 s on 16 vCPUs (AMD EPYC).", "r²SCAN single point with band energies (4 atoms, 108 k-points, bands at 1 k-point): 3 s on 4 vCPUs (AMD EPYC).", "HSE06 single point (4 atoms, 108 k-points): 9 s on 16 vCPUs (AMD EPYC).", "HSE06 single point (28 atoms, 4 k-points, cell with vacuum): 4.2 min on 16 vCPUs (AMD EPYC).", "Together these used 7.2 vCPU-hours.", "These runs were for 6 cuts of its faces together."]}}